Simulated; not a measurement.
{"formula": "Ta", "space_group": "P4_2/mnm", "property": "core-level shift in X-ray photoemission", "of": {"line": "Ta 4f", "reference": "tantalum, in space group 229"}, "method": {"name": "r²SCAN without spin–orbit coupling, with a core electron lifted to the Fermi level on one atom in a supercell of 60 atoms, and the valence electrons relaxed (ΔSCF). Our own script subtracts the reference crystal's result", "program": "VASP 6.6.1", "known_error": "In our tests on 43 lines of metals it missed the measured shifts by 0.3 eV on average, and Pd's and Pt's in intermetallics were about 0.6 too high."}, "notes": ["The sites of Ta are numbered as the structure lists them, and a value without a site is the mean over its atoms.", "A positive shift is a higher binding energy than the reference's. The initial-state part is from the level's depth in the ground state, and the screening part is positive where the hole is screened less well than in the reference. Satellites, vibrations and surfaces are left out.", "The level's depth is from the crystal's own cell, and the screening part from two runs of the supercell with the same settings, with the hole and without. There the hole's atom is a species of its own, and the others may have softer PAW files.", "The reference was calculated at its measured structure."], "values": {"binding_energy_from_the_fermi_level_eV": 21.9, "binding_energy_shift_eV": 0.3, "initial_state_part_eV": 0.22, "screening_part_eV": 0.08, "binding_energy_from_the_fermi_level_by_site_eV": {"Ta1": 21.6, "Ta2": 22.2, "Ta3": 21.73, "Ta4": 21.98, "Ta5": 21.91}, "binding_energy_shift_by_site_eV": {"Ta1": 0.0, "Ta2": 0.6, "Ta3": 0.13, "Ta4": 0.38, "Ta5": 0.31}, "initial_state_part_by_site_eV": {"Ta1": -0.13, "Ta2": 0.54, "Ta3": 0.05, "Ta4": 0.32, "Ta5": 0.22}, "screening_part_by_site_eV": {"Ta1": 0.13, "Ta2": 0.06, "Ta3": 0.09, "Ta4": 0.06, "Ta5": 0.1}, "counted_from": "the Fermi level", "reference_counted_from": "the Fermi level"}, "structure": {"cell": {"a": 10.214, "c": 5.301}, "sites": [["Ta", "2a", 0, 0, 0], ["Ta", "4f", 0.3949, 0.3949, 0], ["Ta", "8i", 0.0675, 0.7392, 0], ["Ta", "8i", 0.1282, 0.4654, 0], ["Ta", "8j", 0.181, 0.181, 0.2508]], "relaxed_in": "r²SCAN", "starting_structure": "a calculated one from the Materials Project"}, "ground_state": {"method": "r²SCAN", "program": "our DFT code", "energy_above_hull_meV_per_atom": 0, "magnetic_order": "none"}, "run_times": {"this_property": ["VASP, r²SCAN ground state with its core levels, 2 runs: 19 s (1 atom, 23×23×23 k-mesh) and 26 min (30 atoms, 160 k-points) on 16 vCPUs.", "VASP, r²SCAN ΔSCF core-level binding energy from a ground state and a core-hole run, 6 runs: from 4.2 min (27 atoms, 4×4×4 k-mesh) to 54 min (60 atoms, 3×3×3 k-mesh) on 16 vCPUs, summing to 3.0 h.", "Together these used 55 vCPU-hours.", "Its runs, timed or not, include those on its reference."]}}